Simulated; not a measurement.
{"formula": "LiTa3Rh4Sb4", "space_group": "I-42m", "property": "refractive index and optical absorption", "method": {"name": "r²SCAN by independent particles, moved to HSE06's gap, without excitons, local fields, phonons or spin–orbit coupling", "program": "dft", "known_error": "In our tests on 54 crystals with direct gaps over 1.2 eV, it missed the refractive index measured below the gap by 3% on average, while Abbe numbers were about a quarter too high, and absorption near the edge was often only half the measured."}, "notes": ["If p, d or f levels of Sb form a band edge, spin–orbit coupling mixes them, which can brighten a weak or forbidden transition, though not one that parity forbids.", "The onsets share the error of HSE06's gap. In our tests on 13 compounds of Ru, Rh or Os without moments, to which it gave under 2.3 eV, HSE06's gap was always wider than the measured one, by 0.35 eV on average."], "caution": "Some of these results are doubtful; see the notes after them.", "values": {"refractive_index_at_long_wavelengths": 3.9, "electronic_permittivity": 15.2, "refractive_index_at_589_nm": 4.81, "refractive_index_at_589_nm_by_polarisation": {"across c": 4.82, "along c": 4.78}, "birefringence_at_long_wavelengths": 0.002, "birefringence_at_589_nm": 0.048, "abbe_number": null, "onset_of_direct_absorption_at_1_per_μm_eV": 1.96, "onset_above_band_gap_eV": 0.78, "onset_of_direct_absorption_at_10_per_μm_eV": 2.43, "direct_absorption_at_589_nm_per_μm": 4.3, "efficiency_of_an_ideal_solar_cell_0.5_μm_thick_by_direct_absorption_percent": 12.4}, "structure": {"cell": {"a": 6.168, "c": 12.242}, "sites": [["Li", "2a", 0, 0, 0], ["Ta", "2b", 0, 0, 0.5], ["Ta", "4d", 0, 0.5, 0.25], ["Rh", "8i", 0.2343, 0.2343, 0.3688], ["Sb", "4c", 0, 0.5, 0], ["Sb", "4e", 0, 0, 0.2374]], "relaxed_in": "r²SCAN", "starting_structure": "a calculated one from the Open Quantum Materials Database"}, "ground_state": {"method": "r²SCAN", "program": "dft", "energy_above_hull_meV_per_atom": 0, "magnetic_order": "none"}, "notes_on_the_results": {"notes": ["Every transition is moved up by 0.44 eV, which makes the least direct gap 1.75 eV, as in HSE06. The band gap in HSE06 is 1.18 eV, and without phonons nothing is absorbed between the two.", "The transition across r²SCAN's least direct gap, at Γ, is forbidden or nearly so: its Kane energy 2|p|²/m is under 0.01 eV. The first transition at that point whose mean Kane energy is 1 eV or more lies 1.13 eV higher.", "The polarisations' onsets lie close together: their spread, from where one reaches 1 per μm to where all do, is 0.02 eV.", "Up to 9 eV, the mean ε₂, smoothed by 0.1 eV, has a peak of 31 at 3.1 eV.", "Light of 589 nm lies above the direct gap, so the index there is the real part of a complex one, which we haven't tested and which can change fast with the wavelength. The mean index rises by 1.4133 from 656 to 486 nm, for an Abbe number of 2.7, which doesn't count, since the crystal absorbs at or near those wavelengths.", "Sunlight (AM1.5G) offers 41.0 mA/cm² above the band gap of 1.18 eV, of which a film 500 nm thick on a mirror, with no reflection at its front, absorbs 15.7 by direct transitions. With only the radiative loss of a perfect absorber with that gap, a film's efficiency would be 12.4%. With so indirect a gap a real film also absorbs with a phonon's help, as silicon does, and could be far more efficient.", "Spin–orbit coupling, which is left out, narrows the least direct gap by 0.08 eV, and may move the onsets by as much.", "The remaining notes are on the crystal's structure and ground state.", "Without spin–orbit coupling, a narrow gap in r²SCAN of a compound of Sb, Te, Hg or Tl can be too wide as well as too narrow."]}, "run_times": {"this_property": ["HSE06 single point with band energies (12 atoms, 75 k-points, bands at 4 k-points): 50 s on 16 vCPUs (Intel Xeon).", "r²SCAN single point with independent-particle optics (12 atoms, 147 k-points, 166 bands, k·p interpolation between the k-points): 2.3 min on 4 vCPUs (Intel Xeon).", "r²SCAN single point with independent-particle optics (12 atoms, 147 k-points, 1 k-point for the optics, 53 empty bands): 44 s on 4 vCPUs (Intel Xeon).", "Together these used 25 vCPU-minutes."]}}